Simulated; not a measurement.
{"formula": "Cs2TeI", "space_group": "Cmcm", "property": "band gap", "method": {"name": "HSE06, without phonons or spin–orbit coupling, but for the values that name the coupling", "program": "dft", "known_error": "In our tests HSE06 closed several narrow gaps, of up to 0.3 eV, and an optical one of 0.75 eV. A zero can also be false where the real crystal has a lower symmetry."}, "notes": ["The calculation keeps the crystal's symmetry, so it could miss a gap that needs orbitals or charges to order, or atoms to pair."], "caution": "The crystal's structure or ground state is in some doubt; see the notes after the results.", "structure": {"cell": {"a": 9.995, "b": 12.105, "c": 6.063}, "sites": [["Cs", "8g", 0.2784, 0.1443, 0.25], ["Te", "4c", 0, 0.9546, 0.25], ["I", "4c", 0, 0.3688, 0.25]], "relaxed_in": "r²SCAN+rVV10", "starting_structure": "a calculated one from the Alexandria database"}, "values": {"band_gap_eV": 0.0, "band_gap_with_spin_orbit_eV": 0.0}, "ground_state": {"method": "r²SCAN+rVV10", "program": "dft", "energy_above_hull_meV_per_atom": 79, "band_gap_eV": 0.0, "band_gap_with_spin_orbit_eV": 0.0, "magnetic_order": "none"}, "notes_on_the_results": {"notes": ["The valence and conduction bands overlap, by at least 0.18 eV.", "When HSE06 is made self-consistent with spin–orbit coupling, any gap is still under 0.05 eV.", "The remaining notes are on the crystal's structure and ground state.", "The crystal's relaxation moved far from the starting structure.", "The ground state's bands, in r²SCAN+rVV10, touch or overlap only slightly, and that functional can close a real gap."]}, "run_times": {"this_property": ["HSE06 single point with band energies (8 atoms, 54 k-points, bands at 5 k-points): 28 s on 16 vCPUs (Intel Xeon).", "HSE06+SOC single point with band energies (8 atoms, 54 k-points, bands at 1 k-point): 2.6 min on 32 vCPUs (Intel Xeon).", "Together these used 92 vCPU-minutes."]}}